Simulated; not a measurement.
{"formula": "AgInSeS", "space_group": "I2_12_12_1", "property": "large polarons", "method": {"name": "r²SCAN+rVV10, by Fröhlich's model and Feynman's solution of it, from the band masses, the Born charges and the vibrations at Γ, with the response to a field in r²SCAN", "program": "dft", "known_error": "In our tests on six simple semiconductors and halides, the electrons' coupling lay within 20% of the value that follows from measurements in five (listed by Devreese, arXiv:cond-mat/0004497) and was half of it in CuCl (whose measured phonon we took from memory), and holes, edges of d or f bands and compounds of Pb, Bi or Po weren't tested."}, "notes": ["Spin–orbit coupling is left out. Where an edge is made of the levels of In or Se, other than s levels, it can change that carrier's mass severalfold, and the other values change with the mass.", "Masses are in electron masses, at the polar phonons' energy from each band edge, and α is the Fröhlich coupling. The model leaves out short-range forces, which can trap a carrier whatever its α.", "The remaining notes are on the crystal's structure and ground state.", "r²SCAN+rVV10 puts Cu's and Ag's filled d levels too high, so such a compound's gap is typically 0.6 to 1.1 eV too narrow, and can close."], "caution": "Some of these results are doubtful; see the notes after them.", "values": {"electron_frohlich_coupling": null, "electron_polaron_binding_meV": null, "electron_polaron_mass_m_e": null, "hole_frohlich_coupling": null, "hole_polaron_binding_meV": null, "hole_polaron_mass_m_e": null, "mean_longitudinal_polar_phonon_meV": null}, "structure": {"cell": {"a": 5.875, "b": 6.081, "c": 11.544}, "sites": [["Ag", "4c", 0, 0.25, 0.1054], ["In", "4c", 0, 0.25, 0.6253], ["Se", "4a", 0.757, 0, 0.25], ["S", "4b", 0.25, 0.9792, 0]], "relaxed_in": "r²SCAN+rVV10", "starting_structure": "a calculated one from the Materials Project"}, "ground_state": {"method": "r²SCAN+rVV10", "program": "dft", "energy_above_hull_meV_per_atom": 5, "magnetic_order": "none"}, "notes_on_the_results": {"notes": ["A polar vibration is so soft that the coupling depends on small errors in the forces. The lowest polar one lies at 4 cm⁻¹, and its kinetic energy is 73% Ag and 13% Se. Adding (2.5 meV)² to the square of each vibration's energy changes the coupling by more than our limit of 8%.", "ε∞ is 7.38 and ε₀ is too large to be sure of, and 1/ε∞ − 1/ε₀, as a mean over directions, is 0.0494. The longitudinal polar modes that screen most lie between 1 and 41 meV. One mean stands for them only roughly. Of all this, only ε∞ counts as a value.", "Electrons, at Γ: the conductivity mass is 0.096, and α uses ⟨√m⟩² = 0.096. Summed over the polar modes, α is 0.67, and with a mean phonon of 12 meV the length √(ħ/2mω) is 57.5 Å. The polaron is bound by 8.1 meV, and its mass is 0.11. None of these numbers for the electrons counts as a value, since they rest on that soft vibration.", "Holes, at Γ: the conductivity mass is 0.29, and α uses ⟨√m⟩² = 0.43. Summed over the polar modes, α is 1.49, and with a mean phonon of 11 meV the length √(ħ/2mω) is 28.1 Å. The polaron is bound by 17.2 meV, and its mass is 0.43. With the band's anisotropy, the coupling is taken to add to the polaron's mass as α = 2.08 would in a round band. By direction and band, the masses run from about 0.099 to 1.3 or more, so one mass stands for them only roughly. None of these numbers for the holes counts as a value, since they rest on that soft vibration.", "The lowest vibration at Γ, at 4 cm⁻¹, is too near zero to tell whether the crystal would distort.", "The stiffness against its softest strain is too small, or too uncertain, to tell whether the structure is mechanically stable.", "With so narrow a calculated gap, ε∞ and a light band's mass can be far off, and the polarons' values with them."]}, "run_times": {"this_property": ["r²SCAN+rVV10 finite-difference Γ-point phonons with their ground state, 2 runs (8 atoms): 1.8 min (200 k-points) and 7.2 min (720 k-points) on 16 vCPUs (AMD EPYC).", "r²SCAN DFPT permittivity and Born charges with their ground state (8 atoms, 200 k-points, further k-points of its own for the field's response): 53 s on 16 vCPUs (AMD EPYC).", "r²SCAN+rVV10 single point with band energies (8 atoms, 128 k-points, bands at 56 k-points): 19 s on 4 vCPUs (AMD EPYC).", "Together these used 2.7 vCPU-hours."]}}